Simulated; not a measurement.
{"formula": "NbPdPtAl", "space_group": "P4mm", "property": "orbital make-up of the electronic states", "method": {"name": "r²SCAN, with Löwdin's projections of the states", "program": "our DFT code", "known_error": "In our tests on 61 crystals, our DFT code and VASP agreed within 0.05 eV on a centre and 1 point on a share nine times in ten, but another choice of orbitals often changes a share by 10 to 60% of itself, and typically moves a centre by 0.1 eV, or by 0.3 for an early metal's d and 0.7 for a metal's p."}, "notes": ["Our DFT code projects the states on free atoms' orbitals, made orthogonal by Löwdin's method, and our own script averages over energy, so counts and shares are approximate.", "A shell's centre is the mean energy of the middle 80% of its filled states, over all its element's atoms, and its marks are the means around their 10% and 90% points. Its count includes its share of the bonds, so a formally empty shell has one too.", "Energies are from the Fermi level, and states are counted down to −12 eV, or −17 for Nb 4d and Al 3p. A shell may have gaps between its marks, so its centre is a mean and needn't be a level. Weight in a distant band can pull a mark far out, and the centre too.", "Densities of states are of both spins, and are converged to about 5%, except beside narrow peaks and in dips. Those at the Fermi level are averaged over about 0.1 eV, so beside a steep edge they take in its tail.", "The rest of the states lies in shells that aren't named, such as most elements' outer s, or in no orbital, as between the atoms. Most metals' empty p shells aren't projected on, so their neighbours' counts and shares take in part of that weight.", "These states are calculated without spin–orbit coupling, which would split Pt 5d."], "structure": {"cell": {"a": 2.871, "c": 7.351}, "sites": [["Nb", "1a", 0, 0, 0], ["Pd", "1b", 0.5, 0.5, 0.2814], ["Pt", "1b", 0.5, 0.5, 0.7208], ["Al", "1a", 0, 0, 0.4976]], "relaxed_in": "r²SCAN", "starting_structure": "a calculated one from the Alexandria database"}, "values": {"filled_shells": {"Nb 4d": {"electrons_per_atom": 4.2, "centre_eV": -2.37, "lower_mark_eV": -5.4, "upper_mark_eV": -0.4}, "Pd 4d": {"electrons_per_atom": 9.3, "centre_eV": -4.12, "lower_mark_eV": -5.8, "upper_mark_eV": -2.4}, "Pt 5d": {"electrons_per_atom": 9.0, "centre_eV": -4.52, "lower_mark_eV": -6.6, "upper_mark_eV": -2.4}, "Al 3p": {"electrons_per_atom": 2.2, "centre_eV": -5.0, "lower_mark_eV": -8.7, "upper_mark_eV": -1.3}}, "states_at_the_fermi_level_per_eV_per_atom": 0.56, "mean_states_per_eV_per_atom_in_ranges_from_the_fermi_level": {"−1.5 to 0 eV": 0.5, "−0.3 to 0 eV": 0.56, "0 to 0.3 eV": 0.6, "0 to 1.5 eV": 0.56}, "shares_at_the_fermi_level_percent": {"Nb 4d": 50, "Pt 5d": 15, "Pd 4d": 15, "Al 3p": 11, "the rest": 10}, "states_at_the_fermi_level_per_eV_per_atom_of_its_element": {"Nb 4d": 1.13, "Pd 4d": 0.33, "Pt 5d": 0.33, "Al 3p": 0.24}}, "ground_state": {"method": "r²SCAN", "program": "our DFT code", "energy_above_hull_meV_per_atom": 65, "magnetic_order": "none"}, "notes_on_the_results": {"notes": ["Within 1.5 eV of the Fermi level the density of states, per eV and atom and averaged over about 0.1 eV, is highest (0.69) at −1.35 eV. Within 1.5 eV of the Fermi level it is lowest (0.34) at −0.70 eV."]}, "run_times": {"this_property": ["Our DFT code, r²SCAN single point with density of states (4 atoms, 720 k-points, 4,761-point k-mesh for the density of states): 26 s on 4 vCPUs (AMD EPYC)."]}}